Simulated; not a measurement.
{"formula": "RhBO3", "space_group": "R-3c", "property": "Seebeck coefficient against doping and temperature", "of": {"carriers": "electrons"}, "method": {"name": "Boltzmann equation at a constant relaxation time, on r²SCAN's bands with spin–orbit coupling", "program": "The DFT code and BoltzTraP2 26.3.1"}, "notes": ["BoltzTraP2 interpolated the bands from 187 k-points that symmetry leaves distinct, and misses further points near the edges by about 1 meV.", "Each mass is that of one parabolic band with as many electrons and the same conductivity or Seebeck coefficient. Those are of the electrons alone, and count the undoped crystal's own among them.", "The values without an axis are for grains of all orientations side by side.", "While one sign of carrier conducts, the coefficient depends on how the relaxation time changes with energy, and not on its length. The second set of values has scattering in proportion to the density of states, which in doped crystals missed measurements by more, nearly always falling short, and sometimes had the wrong sign.", "Doping only moves the Fermi level in the static crystal's bands, which is crude at 10²¹ per cm³. Phonon drag and polarons are left out, and whether the crystal can be so doped or so heated isn't calculated.", "The remaining notes are on the crystal's structure and ground state.", "In our tests on compounds of Rh, Ir, Pd, Pt or Au with oxygen or a halogen, the gap in r²SCAN was typically 30 to 50% narrower than HSE06's, which may itself be too wide."], "caution": "Some of these results are doubtful; see the notes after them.", "structure": {"cell": {"a": 4.651, "c": 14.433}, "sites": [["Rh", "6b", 0, 0, 0], ["B", "6a", 0, 0, 0.25], ["O", "18e", 0.295, 0, 0.25]], "relaxed_in": "r²SCAN", "starting_structure": "a calculated one from the Materials Cloud three-dimensional crystals database, as copied in the data set Massive Atomic Diversity"}, "values": {"net_doping_per_cm3": [1e+18, 1e+19, 1e+20, 1e+21], "seebeck_coefficient_microvolt_per_K": {"300 K": [-697, -499, -306, -147], "600 K": [-807, -609, -412, -223], "900 K": [-837, -653, -455, -259]}, "seebeck_coefficient_with_scattering_by_density_of_states_microvolt_per_K": {"300 K": [-615, -418, -226, -71], "600 K": [-732, -534, -338, -162], "900 K": [-794, -602, -405, -218]}, "seebeck_coefficient_by_axis_microvolt_per_K": {"a": {"300 K": [-694, -497, -303, -143], "600 K": [-802, -604, -407, -218], "900 K": [-833, -648, -450, -255]}, "c": {"300 K": [-704, -506, -313, -156], "600 K": [-818, -620, -423, -233], "900 K": [-845, -663, -465, -268]}}, "conductivity_over_relaxation_time_1e18_per_ohm_m_s": {"300 K": [0.015, 0.15, 1.5, 14], "600 K": [0.013, 0.13, 1.3, 12], "900 K": [0.012, 0.11, 1.1, 11]}, "conductivity_over_relaxation_time_by_axis_1e18_per_ohm_m_s": {"a": {"300 K": [0.016, 0.16, 1.6, 14], "600 K": [0.013, 0.13, 1.3, 12], "900 K": [0.012, 0.11, 1.1, 11]}, "c": {"300 K": [0.013, 0.13, 1.3, 12], "600 K": [0.012, 0.12, 1.2, 12], "900 K": [0.011, 0.11, 1.1, 11]}}, "undoped_seebeck_coefficient_microvolt_per_K": {"900 K": -418}, "undoped_seebeck_coefficient_with_scattering_by_density_of_states_microvolt_per_K": {"900 K": -674}, "undoped_seebeck_coefficient_by_axis_microvolt_per_K": {"a": {"900 K": -445}, "c": {"900 K": -366}}, "undoped_conductivity_over_relaxation_time_1e18_per_ohm_m_s": {"900 K": 0.002}, "undoped_conductivity_over_relaxation_time_by_axis_1e18_per_ohm_m_s": {"a": {"900 K": 0.002}, "c": {"900 K": 0.0021}}, "undoped_carriers_of_each_sign_per_cm3": {"900 K": 1.3e+17}, "fermi_level_above_the_conduction_band_bottom_eV": {"300 K": [-0.14, -0.08, -0.02, 0.06], "600 K": [-0.35, -0.23, -0.11, 0.02], "900 K": [-0.58, -0.4, -0.22, -0.03]}, "conductivity_mass_in_electron_masses": {"300 K": [1.9, 1.9, 1.9, 2.1], "600 K": [2.2, 2.2, 2.2, 2.3], "900 K": [2.5, 2.5, 2.5, 2.6]}, "seebeck_mass_in_electron_masses": {"300 K": [4.8, 4.9, 5.0, 5.9], "600 K": [5.7, 5.7, 5.7, 5.8], "900 K": [5.3, 5.3, 5.3, 5.3]}, "highest_power_factor_over_relaxation_time_1e10_W_per_m_K2_s": {"300 K": 29, "600 K": 60, "900 K": 74}, "doping_at_that_power_factor_per_cm3": {"300 K": 1e+21, "600 K": 1e+21, "900 K": 1e+21}, "seebeck_coefficient_at_that_power_factor_microvolt_per_K": {"300 K": -147, "600 K": -223, "900 K": -259}, "gap_of_these_bands_eV": 1.58}, "ground_state": {"method": "r²SCAN", "program": "dft", "energy_above_hull_meV_per_atom": 0, "magnetic_order": "none"}, "notes_on_the_results": {"notes": ["The undoped crystal's own electrons and holes change the coefficient by 10 μV/K or more up to 10¹⁸ per cm³ at 900 K, and the second set's often at heavier doping and lower temperature too. Those values hang on the gap, and on giving electrons and holes the same relaxation time. r²SCAN usually makes a gap too narrow. HSE06 gives these bands a gap of 3.13 eV.", "The bands have a gap of 1.58 eV, against a gap of 1.58 eV without spin–orbit coupling.", "Within 0.3 eV of their bottom, the conduction bands have minima at the zone-boundary point k = (0, 0.5, 1) (3 valleys) and at Γ (one valley, 0.26 eV higher). Here k is in the reciprocal axes of the conventional cell. Valleys with a barrier of under 15 meV between them count as one.", "The undoped values hang on the gap, and the coefficient above all on the assumption that electrons and holes have the same relaxation time. At 900 K the coefficient can be tens of μV/K off, since the sums count no state over 18 kT from the Fermi level. At 300 and 600 K the gap is too wide for the sums to give them.", "The highest power factor is sought among the dopings of 10¹⁷ to 10²¹ per cm³ that give the coefficient the carriers' own sign, and leave the Fermi level within 0.5 eV of the gap. At 300, 600 and 900 K it is still rising at one of those limits."], "on_the_method": {"known_error": "In our only tests with gaps over 1 eV in r²SCAN, on three oxides and TiCoSb, whose gaps reach 2.2 eV, it fell short of all 14 measured coefficients, typically by a third."}}, "run_times": {"this_property": ["r²SCAN+SOC single point with band energies, 2 runs (10 atoms, 100 k-points): 7 s (bands at 55 k-points) and 14 s (bands at 168 k-points) on 16 vCPUs (AMD EPYC).", "BoltzTraP2, band interpolation and Boltzmann transport (10 atoms, 10 bands, 187 irreducible k-points): 6 s on 4 vCPUs (AMD EPYC).", "BoltzTraP2, band interpolation and search for valleys (10 atoms, 10 bands, 187 irreducible k-points): 3 s on 4 vCPUs (AMD EPYC).", "Together these used 6.2 vCPU-minutes."]}}